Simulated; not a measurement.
{"formula": "K3SbBr2F6", "space_group": "C2/m", "property": "relaxed structure and formation energy", "method": {"name": "r²SCAN", "program": "dft", "known_error": "On oxides and halides in our tests, it missed measured formation enthalpies by 0.07 eV per atom and volumes by 1% on average. Its competing phases and elements may have used any of our builds. Put on one zero, their energies agreed within 0.13 meV per atom in nine of ten, but about one magnetic run in fifty ended in another state."}, "notes": ["A learned potential took the relaxation's first steps, and DFT finished it. No distortion of lower symmetry was looked for, except any that an order of spins or orbitals brings, so the crystal may be unstable against one.", "The values with spin–orbit coupling rest on a further run, with no atom moved. All the others leave it out.", "The hull is built from a list of measured and predicted phases of these elements, in the same method. Most of those were relaxed by a learned potential and then loosely by DFT, which in a few left the potential's cell as it was.", "A label such as K1 counts that element's sites, in the structure's order.", "The formation energy is relative to bcc K, rhombohedral Sb, solid Br₂ and F₂ molecules.", "Our list of phases has no other structure of this formula, so none was compared.", "The gap of a halide in r²SCAN is typically 25 to 35% too narrow, by our tests."], "structure": {"cell": {"a": 15.821, "b": 7.642, "c": 4.993, "beta": 93.89}, "sites": [["K", "2a", 0, 0, 0], ["K", "4f", 0.25, 0.25, 0.5], ["Sb", "2d", 0, 0.5, 0.5], ["Br", "4i", 0.1972, 0, -0.0044], ["F", "4i", 0.386, 0, 0.6023], ["F", "8j", 0.0301, 0.3208, 0.75]], "relaxed_in": "r²SCAN", "before_relaxation": {"source": "a calculated one from the Alexandria database", "space_group": "C2/m", "cell": {"a": 16.049, "b": 7.775, "c": 5.031, "beta": 93.13}, "sites": [["K", "2a", 0, 0, 0], ["K", "4f", 0.25, 0.25, 0.5], ["Sb", "2d", 0, 0.5, 0.5], ["Br", "4i", 0.1963, 0, 0.0004], ["F", "4i", 0.3873, 0, 0.6178], ["F", "8j", 0.0328, 0.3212, 0.7474]]}}, "values": {"formation_energy_eV_per_atom": -2.453, "energy_above_hull_meV_per_atom": 61, "cohesive_energy_eV_per_atom": 3.54, "band_gap_eV": 2.97, "gap_is_direct": true, "least_direct_gap_eV": 2.97, "density_g_per_cm3": 2.83, "volume_Å3_per_atom": 25.1, "magnetic_order": "none", "formation_energy_with_spin_orbit_eV_per_atom": -2.448, "band_gap_with_spin_orbit_eV": 2.91, "least_direct_gap_with_spin_orbit_eV": 2.91, "dimensions_of_bonding": 3, "is_polar": false, "nearest_neighbours_Å": {"Sb–F": 1.89, "K–F": 2.81, "K–Br": 3.12}, "neighbours": {"K1": "4 F at 2.81 Å and 2 Br at 3.12 Å", "K2": "2 F at 2.90 Å (180° apart) and 4 Br (2 at 3.23 and 2 at 3.28 Å) [KF₂Br₄ octahedron, angles 73 to 107°]", "Sb": "6 F (4 at 1.89 and 2 at 1.91 Å) [SbF₆ octahedron]", "Br": "5 K (1 at 3.12, 2 at 3.23 and 2 at 3.28 Å)", "F1": "1 Sb at 1.91 Å and 2 K at 2.90 Å", "F2": "1 Sb at 1.89 Å and 1 K at 2.81 Å"}, "shortest_distances_of_other_pairs_Å": {"K–K": 3.82}, "lowest_mixture_of_other_formulas": [{"formula": "KSbF6", "space_group": "R-3", "share_of_atoms": 0.667, "formation_energy_eV_per_atom": -2.777, "structure_is_by_analogy": true}, {"formula": "KBr", "space_group": "Fm-3m", "share_of_atoms": 0.333, "formation_energy_eV_per_atom": -1.988, "structure_is_from": "the Materials Project"}], "energy_above_that_mixture_meV_per_atom": 61}, "notes_on_the_results": {"notes": ["No moments survive from a start with parallel spins.", "The band gap is direct, at Γ."]}, "run_times": {"relaxation_and_ground_state": ["The learned potential PET-MAD, first guess at the structure, which DFT may not use (12 atoms): 10 s on 4 vCPUs (AMD EPYC).", "r²SCAN single point, 3 runs (12 atoms): from 7 s (24 k-points) to 17 s (128 k-points) on 4 vCPUs (Intel Xeon), summing to 40 s.", "r²SCAN relaxation (12 atoms, 36 k-points, 7 steps): 20 s on 4 vCPUs (Intel Xeon).", "r²SCAN single point with band energies (12 atoms, 36 k-points, bands at 60 k-points): 9 s on 16 vCPUs (Intel Xeon).", "r²SCAN single point with band energies (12 atoms, 36 k-points, bands at 5 k-points): 9 s on 4 vCPUs (Intel Xeon).", "r²SCAN+SOC single point with band energies (12 atoms, 24 k-points, bands at 9 k-points): 10 s on 16 vCPUs (Intel Xeon).", "Together these used 10 vCPU-minutes."]}}